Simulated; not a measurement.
{"formula": "C16H28N2O5S", "space_group": "P1", "property": "band gap", "method": {"name": "HSE06, without phonons or spin–orbit coupling, but for the values that name the coupling", "program": "dft", "known_error": "In our tests on crystals of molecules or rare-gas atoms, HSE06's gap was 2 to 4.6 eV narrower than our G₀W₀'s and 3.8 narrower than one measured band gap, though 0.3 above one edge of absorption."}, "notes": ["Coordinates of k are in the reciprocal axes of the conventional cell."], "caution": "The crystal's structure or ground state is in some doubt; see the notes after the results.", "structure": {"cell": {"a": 5.952, "b": 8.742, "c": 9.759, "alpha": 118.19, "beta": 93.89, "gamma": 96.07}, "sites": [["C", "1a", 0, 0, 0], ["C", "1a", -0.042, 0.376, 0.5613], ["C", "1a", 0.0333, 0.2764, 0.3997], ["C", "1a", 0.0417, 0.3062, 0.6687], ["C", "1a", 0.1245, 0.7583, 0.1438], ["C", "1a", 0.1528, 0.8593, 0.9355], ["C", "1a", 0.2253, 0.7812, 0.2992], ["C", "1a", 0.2823, 0.8405, 0.07], ["C", "1a", 0.4202, 0.9609, 0.5359], ["C", "1a", 0.4562, 0.7331, 0.0012], ["C", "1a", 0.5113, 0.3188, 0.1101], ["C", "1a", 0.5558, 0.8103, 0.4469], ["C", "1a", 0.7327, 0.4496, 0.1535], ["C", "1a", 0.7009, 0.372, 0.5455], ["C", "1a", 0.7595, 0.1893, 0.9433], ["C", "1a", 0.896, 0.0402, 0.876], ["H", "1a", -0.0164, 0.33, 0.3235], ["H", "1a", 0.0303, 0.0768, 0.8208], ["H", "1a", -0.0473, 0.1392, 0.3453], ["H", "1a", -0.0231, 0.368, 0.7813], ["H", "1a", -0.0145, 0.1641, 0.6108], ["H", "1a", 0.1023, 0.1197, 0.094], ["H", "1a", 0.0728, 0.6181, 0.0632], ["H", "1a", 0.1091, 0.7115, 0.3415], ["H", "1a", 0.2177, 0.278, 0.4085], ["H", "1a", 0.2835, 0.9022, 0.882], ["H", "1a", 0.228, 0.3286, 0.691], ["H", "1a", 0.3685, 0.9709, 0.1597], ["H", "1a", 0.3186, 0.9345, 0.6141], ["H", "1a", 0.3766, 0.3453, 0.0457], ["H", "1a", 0.4471, 0.3165, 0.2113], ["H", "1a", 0.5261, 0.0895, 0.6014], ["H", "1a", 0.5564, 0.7211, 0.4962], ["H", "1a", 0.7081, 0.5487, 0.1187], ["H", "1a", 0.7323, 0.8555, 0.4429], ["H", "1a", 0.6531, 0.4466, 0.4874], ["H", "1a", 0.6168, 0.2359, 0.473], ["H", "1a", 0.6365, 0.4256, 0.6587], ["H", "1a", 0.69, 0.2189, 0.852], ["H", "1a", 0.8001, 0.5126, 0.2776], ["H", "1a", 0.7859, 0.9243, 0.7819], ["H", "1a", 0.8637, 0.9609, 0.0519], ["H", "1a", 0.8657, 0.6598, 0.8299], ["H", "1a", 0.9692, 0.8176, 0.1625], ["O", "1a", 0.2733, 0.961, 0.4142], ["O", "1a", 0.4384, 0.721, 0.2898], ["O", "1a", 0.576, 0.1509, 0.0129], ["O", "1a", 0.8934, 0.3428, 0.0654], ["O", "1a", 0.9817, 0.6721, 0.5419], ["N", "1a", 0.0307, 0.6886, 0.8166], ["N", "1a", 0.5863, 0.6452, 0.9348], ["S", "1a", 0.1028, 0.6059, 0.6374]], "relaxed_in": "r²SCAN+rVV10", "starting_structure": "a measured one from the Crystallography Open Database"}, "values": {"band_gap_eV": 6.21, "gap_type": "direct", "valence_top_at": "zone-boundary point k = (0.5, −0.5, 0.5)", "conduction_bottom_at": "zone-boundary point k = (0.5, −0.5, 0.5)", "least_direct_gap_eV": 6.21, "band_gap_with_spin_orbit_eV": 6.21}, "ground_state": {"method": "r²SCAN+rVV10", "program": "dft", "energy_above_hull_meV_per_atom": 203, "band_gap_eV": 5.04, "magnetic_order": "none"}, "notes_on_the_results": {"notes": ["The valence bands are as high at the zone-boundary point k = (0, 0.5, −0.5), to within 0.01 eV.", "Spin–orbit coupling doesn't change the gap in r²SCAN on this structure, and so is taken not to change HSE06's.", "The remaining notes are on the crystal's structure and ground state.", "The crystal's relaxation moved far from the starting structure.", "Its volume ends 6% smaller than in the measured structure from which it began. The calculation leaves out thermal and zero-point expansion."]}, "run_times": {"this_property": ["HSE06 single point with band energies (52 atoms, 18 k-points, bands at 9 k-points): 38 s on 16 vCPUs (AMD EPYC).", "r²SCAN single point, 2 runs (52 atoms): 8 s (24 k-points) and 37 s (96 k-points) on 16 vCPUs.", "r²SCAN single point with band energies, 2 runs (52 atoms, 24 k-points): 20 s (bands at 38 k-points) and 39 s (bands at 118 k-points) on 16 vCPUs (AMD EPYC).", "r²SCAN+SOC single point with band energies (52 atoms, 24 k-points, with a search for the band edges over many further k-points): 99 s on 16 vCPUs (AMD EPYC).", "Together these used 64 vCPU-minutes.", "Of these, the runs added for a study of the band edges with spin–orbit coupling (methods run: r²SCAN, r²SCAN+SOC) used 54 vCPU-minutes.", "A calculation may also rest on runs that weren't added for it."]}}